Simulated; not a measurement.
{"formula": "La2AgSb", "space_group": "P4/mmm", "property": "Bader charges", "method": {"name": "r²SCAN+rVV10, with Bader's analysis of the density", "program": "our DFT code", "known_error": "In our tests on over 100 crystals, our DFT code's and VASP's mean charges of an element differed by 0.01 e in the median, and by about 0.3 e at most, in perchlorates, where our DFT code's match a calculation with all the electrons."}, "notes": ["A Bader charge is not an oxidation state: in a salt it's usually smaller, and in an alloy it also counts how the atoms share the space.", "Our own script averages the atoms' charges, and gives any maximum of the density on a bond between two like atoms of a non-metal or metalloid to those atoms.", "Electrons between the atoms, as in an electride, count as an atom's unless the density has a maximum there.", "The values leave out spin–orbit coupling."], "caution": "The crystal's structure or ground state is in some doubt; see the notes after the results.", "structure": {"cell": {"a": 5.294, "c": 4.111}, "sites": [["La", "2e", 0, 0.5, 0.5], ["Ag", "1a", 0, 0, 0], ["Sb", "1c", 0.5, 0.5, 0]], "relaxed_in": "r²SCAN+rVV10", "starting_structure": "a calculated one from the Alexandria database"}, "values": {"mean_charges_e": {"La": 1.27, "Ag": -1.0, "Sb": -1.53}, "mean_basin_volumes_Å3": {"La": 24.9, "Ag": 29.0, "Sb": 36.5}}, "ground_state": {"method": "r²SCAN+rVV10", "program": "our DFT code", "energy_above_hull_meV_per_atom": 111, "magnetic_order": "ferromagnetic", "kind_of_order_is_decided_in_this_method": false}, "notes_on_the_results": {"notes": ["The remaining notes are on the crystal's structure and ground state.", "The magnetic order is undecided, since the lowest states are too close to rank with confidence. DFT often gives a metal weak moments that the real one lacks, so this one's may not be real."]}, "run_times": {"this_property": ["Our DFT code, r²SCAN+rVV10 single point with Bader charges (4 atoms, 1,936 k-points, spin-polarised): 26 s on 16 vCPUs (Intel Xeon)."]}}